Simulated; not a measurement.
{"formula": "SnVSbO6", "space_group": "P4_2nm", "property": "relaxed structure and formation energy", "method": {"name": "r²SCAN+U (U = 1 eV on V)", "program": "dft", "known_error": "On oxides and halides with a U in our tests, it missed measured formation enthalpies by 0.03 eV per atom and volumes by 1% on average. Its competing phases and elements may have used any of our builds. Put on one zero, their energies agreed within 0.13 meV per atom in nine of ten, but about one magnetic run in fifty ended in another state."}, "notes": ["A learned potential took the relaxation's first steps, and DFT finished it. No distortion of lower symmetry was looked for, except any that an order of spins or orbitals brings, so the crystal may be unstable against one.", "The values with spin–orbit coupling rest on a further run, with no atom moved and the spins started along c. All the others leave it out.", "The hull is built from a list of measured and predicted phases of these elements, in the same method. Most of those were relaxed by a learned potential and then loosely by DFT, which in a few left the potential's cell as it was.", "The energies of the metals with a U, and of O₂, F₂ and Cl₂, each have a shift that is fitted to measured formation enthalpies.", "A label such as O1 counts that element's sites, in the structure's order.", "Our list of phases has no other structure of this formula, so none was compared.", "Its gap is called direct or indirect in the zone of the magnetic cell, which is twice as large as the crystal's primitive cell and folds its bands.", "In our tests on oxides, the gap in r²SCAN with a U missed measured ones by 0.5 eV on average, and was about as often too wide as too narrow.", "r²SCAN+U can choose the wrong magnetic order, or give one to a crystal that really has none."], "caution": "Some of these results are doubtful; see the notes after them.", "structure": {"cell": {"a": 4.664, "c": 9.41}, "sites": [["Sn", "2a", 0, 0, 0], ["V", "2a", 0, 0, 0.3321], ["Sb", "2a", 0, 0, 0.6656], ["O", "4c", 0.1899, 0.1899, 0.5017], ["O", "4c", 0.1969, 0.1969, 0.8279], ["O", "4c", 0.1989, 0.1989, 0.1678]], "relaxed_in": "r²SCAN+U (U = 1 eV on V)", "before_relaxation": {"source": "a guess, made by putting other elements into another crystal's structure, and relaxing or resizing it with learned potentials", "space_group": "P4_2nm", "cell": {"a": 4.668, "c": 9.363}, "sites": [["Sn", "2a", 0, 0, 0], ["V", "2a", 0, 0, 0.3327], ["Sb", "2a", 0, 0, 0.6659], ["O", "4c", 0.1892, 0.1892, 0.5003], ["O", "4c", 0.1975, 0.1975, 0.8278], ["O", "4c", 0.1987, 0.1987, 0.1688]]}}, "values": {"formation_energy_eV_per_atom": -2.052, "energy_above_hull_meV_per_atom": 0, "band_gap_eV": 1.34, "gap_is_direct": false, "least_direct_gap_eV": 1.36, "density_g_per_cm3": 6.28, "volume_Å3_per_atom": 11.37, "magnetic_order": "antiferromagnetic", "kind_of_order_is_decided_in_this_method": true, "net_moment_μB_per_formula_unit": 0.0, "formation_energy_with_spin_orbit_eV_per_atom": -2.044, "band_gap_with_spin_orbit_eV": 1.35, "dimensions_of_bonding": 3, "is_polar": true, "nearest_neighbours_Å": {"Sb–O": 1.99, "V–O": 2.0, "Sn–O": 2.05}, "neighbours": {"Sn": "6 O (4 at 2.05 and 2 at 2.08 Å) [SnO₆ octahedron, angles 77 to 102°]", "V": "6 O (2 at 2.00 and 4 at 2.03 Å) [VO₆ octahedron, angles 76 to 102°]", "Sb": "6 O (4 at 1.99 and 2 at 2.00 Å) [SbO₆ octahedron, angles 78 to 101°]", "O1": "1 Sb at 1.99 Å, 1 V at 2.03 Å and 1 Sn at 2.05 Å", "O2": "1 V at 2.00 Å, 1 Sb at 2.00 Å and 1 Sn at 2.08 Å", "O3": "1 Sb at 1.99 Å, 1 V at 2.03 Å and 1 Sn at 2.05 Å"}, "shortest_distances_of_other_pairs_Å": {"Sn–V": 3.12, "V–Sb": 3.14, "Sn–Sb": 3.15}, "lowest_mixture_of_other_formulas": [{"formula": "VSbO4", "space_group": "I4_1md", "share_of_atoms": 0.667, "formation_energy_eV_per_atom": -2.094, "structure_is_from": "the Materials Project"}, {"formula": "SnO2", "space_group": "P4_2/mnm", "share_of_atoms": 0.333, "formation_energy_eV_per_atom": -1.968, "structure_is_from": "the Materials Project"}], "energy_above_that_mixture_meV_per_atom": 0}, "notes_on_the_results": {"notes": ["Through its 6 O, Sn shares edges with 1 V and 1 Sb, and corners with 4 V and 4 Sb. Through its 6 O, V shares edges with 1 Sn and 1 Sb, and corners with 4 Sn and 4 Sb. Through its 6 O, Sb shares edges with 1 Sn and 1 V, and corners with 4 Sn and 4 V.", "The formation energy is relative to grey Sn, V's fitted energy, rhombohedral Sb and O₂'s fitted energy.", "The relaxed crystal is itself among the listed phases, one built by analogy with a form of CrSnSbO₆.", "Occupations of the d shells' natural orbitals, out of 1 for each spin, with U = 1 eV on V: V, majority 0.98 × 2, 0.24, 0.23, 0.14 and minority 0.21, 0.20, 0.10, 0.08, 0.04.", "The electrons with a U may settle in several states, and this is the lowest that a search found in this cell."]}, "run_times": {"relaxation_and_ground_state": ["The learned potential PET-OMat, first guess at the structure, which DFT may not use (18 atoms): 9 s on 4 vCPUs (AMD EPYC).", "r²SCAN+U single point, 14 runs: from 9 s (18 atoms, 36 k-points, light settings) to 39 s (18 atoms, 192 k-points, spin-polarised) on 4 vCPUs (AMD EPYC), summing to 5.2 min.", "r²SCAN+U single point, 4 runs (spin-polarised): from 13 s (36 atoms, 3×3×3 k-mesh, light settings) to 59 s (36 atoms, 96 k-points) on 16 vCPUs (AMD EPYC), summing to 1.7 min.", "r²SCAN+U search for the lowest filling of the orbitals, 2 runs (spin-polarised, light settings): 39 s (36 atoms, 8 k-points) and 61 s (18 atoms, 18 k-points) on 4 vCPUs (AMD EPYC).", "r²SCAN+U relaxation (18 atoms, 75 k-points, spin-polarised, 6 steps): 14 s on 16 vCPUs (AMD EPYC).", "r²SCAN+U single point with band energies, 3 runs (36 atoms, spin-polarised): from 22 s (24 k-points, bands at 11 k-points) to 1.8 min (96 k-points, bands at 70 k-points) on 16 vCPUs (AMD EPYC), summing to 3.3 min.", "r²SCAN+U+SOC single point with band energies (36 atoms, 24 k-points, bands at 11 k-points): 58 s on 16 vCPUs (AMD EPYC).", "Together these used 2.1 vCPU-hours."]}}